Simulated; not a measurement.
{"formula": "Ru2VGe", "space_group": "Fm-3m", "property": "relaxed structure and ground state", "method": {"name": "r²SCAN+rVV10", "program": "dft", "in_general": "The crystal is relaxed with density functional theory in a plane-wave PAW code, using r²SCAN+rVV10, with spin. That is r²SCAN, a meta-GGA functional, with the nonlocal rVV10 term for dispersion forces. DFT starts from a learned potential's guess (PET-MAD or PET-OMat) where that lies near the starting structure, and from the starting structure too where the guess goes far. A few collinear magnetic orders are tried wherever a moment survives, and the relaxation keeps the starting symmetry unless such an order lowers it. All this is at 0 K, for perfectly ordered crystals, without zero-point energy, spin–orbit coupling or a Hubbard U.", "caveats": ["In our tests, without rVV10, r²SCAN made most magnetic metals' net moments too large, a few by over half. A weak moment can be several times too large, and even a large one may not be real."]}, "notes": ["In our tests, without rVV10, r²SCAN made most magnetic metals' net moments too large, a few by over half. A weak moment can be several times too large, and even a large one may not be real."], "values": {"volume_Å3_per_atom": 13.28, "density_g_per_cm3": 10.18, "formation_energy_eV_per_atom": -0.433, "cohesive_energy_eV_per_atom": 6.03, "band_gap_eV": 0.0, "magnetic_order": "ferromagnetic", "net_spin_moment_μB_per_formula_unit": 1.0, "largest_atomic_spin_moment_μB": 1.03}, "structure": {"cell": {"a": 5.967}, "sites": [["Ru", "8c", 0.25, 0.25, 0.25], ["V", "4a", 0, 0, 0], ["Ge", "4b", 0.5, 0.5, 0.5]], "relaxed_in": "r²SCAN+rVV10", "starting_structure": "a calculated one from the Materials Project", "before_relaxation": {"space_group": "Fm-3m", "cell": {"a": 5.99}, "sites": [["Ru", "8c", 0.25, 0.25, 0.25], ["V", "4a", 0, 0, 0], ["Ge", "4b", 0.5, 0.5, 0.5]]}}, "notes_on_the_results": {"notes": ["Relaxed Ru₂VGe: space group Fm-3m, 4 atoms in the primitive cell, 13.28 Å³ per atom, 10.18 g/cm³", "Neighbours: Ru has 4 V at 2.58 Å, 4 Ge at 2.58 Å and 6 Ru at 2.98 Å. V has 8 Ru at 2.58 Å and 6 Ge at 2.98 Å. Ge has 8 Ru at 2.58 Å and 6 V at 2.98 Å.", "Formation energy: −0.433 eV per atom, from hcp Ru (space group P6_3/mmc), bcc V (space group Im-3m) and Ge (space group Fd-3m).", "Magnetism: ferromagnetic, with a net moment of 1.00 μB per formula unit (μ₀M = 0.220 T). The moments within atomic spheres, whose radii are about 0.4 of each atom's shortest bond and so grow with it, are Ru −0.07, V 1.03 μB.", "This is the lowest state found from six collinear starts. On the structure relaxed from parallel spins, rougher runs with fewer k-points give the states these energies in meV per V, by the share of V–V pairs that are opposed: parallel, 0; 2/3 at 4.22 Å and none at 5.97 Å, +5.6; 1/3 at 4.22 Å and 1/3 at 5.97 Å, +17.1; 2/3 at 4.22 Å and 1/3 at 5.97 Å, +17.8. With each relaxed and with the full k-points, the best other state lies 4.1 meV per V higher. The list leaves out further states, from +45 up.", "Band gap (r²SCAN+rVV10): none, so it is a metal. The density of states at the Fermi level, averaged over about 0.1 eV, is 0.64 per eV per atom. Its spin polarisation is 98%, in favour of the majority spin. It isn't a half-metal: the minority spin has a gap of 0.31 eV, but the Fermi level lies 0.12 eV below it."]}, "run_times": {"this_calculation": ["The learned potential PET-OMat, first guess at the structure, which DFT may not use (4 atoms): 8 s on 4 vCPUs (Intel Xeon).", "r²SCAN+rVV10 single point, 6 runs: from 4 s (4 atoms, 6×6×6 k-mesh, spin-polarised) to 13 s (8 atoms, 432 k-points, spin-polarised, light settings) on 4 vCPUs, summing to 47 s.", "r²SCAN+rVV10 single point, 3 runs (spin-polarised): from 9 s (16 atoms, 216 k-points, light settings) to 18 s (8 atoms, 2,048 k-points) on 16 vCPUs, summing to 44 s.", "r²SCAN+rVV10 relaxation (4 atoms, 9×9×9 k-mesh, spin-polarised, 5 steps): 7 s on 4 vCPUs (AMD EPYC).", "r²SCAN+rVV10 relaxation, 2 runs (spin-polarised): 12 s (4 atoms, 16×16×16 k-mesh, 3 steps) and 21 s (8 atoms, 2,048 k-points, 4 steps) on 16 vCPUs.", "r²SCAN+rVV10 single point with band energies, 2 runs (4 atoms, 16×16×16 k-mesh, spin-polarised): 8 s (bands at 5 k-points) and 10 s (bands at 145 k-points) on 4 vCPUs (AMD EPYC).", "Together these used 26 vCPU-minutes."]}}